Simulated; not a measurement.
{"formula": "Nb5As3", "space_group": "Pnma", "property": "plasma frequency and Fermi velocity", "method": {"name": "r²SCAN", "program": "The DFT code and BoltzTraP2 26.3.1", "known_error": "In our tests on 28 metals, its plasma frequencies missed the measured ones by 13% in the median and were mostly too high, most of all in the magnets Fe and FeSn, at 1.7 and 2.6 times the measured."}, "notes": ["BoltzTraP2 interpolated the bands from 3570 irreducible k-points. The sums over the Fermi surface are at 300 K, without spin–orbit coupling. The plasma frequency is Drude's, unscreened. All electrons are taken to have one mean free path λ, which isn't calculated. Correlations that make electrons heavier are left out."], "caution": "The crystal's structure or ground state is in some doubt; see the notes after the results.", "structure": {"cell": {"a": 26.176, "b": 3.531, "c": 11.822}, "sites": [["Nb", "4c", 0.0015, 0.25, 0.1049], ["Nb", "4c", 0.0325, 0.25, 0.4164], ["Nb", "4c", 0.0462, 0.25, 0.6967], ["Nb", "4c", 0.1512, 0.25, 0.5542], ["Nb", "4c", 0.1767, 0.25, 0.9601], ["Nb", "4c", 0.2392, 0.25, 0.3439], ["Nb", "4c", 0.2756, 0.25, 0.6177], ["Nb", "4c", 0.3633, 0.25, 0.8525], ["Nb", "4c", 0.3766, 0.25, 0.2886], ["Nb", "4c", 0.3974, 0.25, 0.5671], ["As", "4c", 0.0726, 0.25, 0.9193], ["As", "4c", 0.1571, 0.25, 0.1918], ["As", "4c", 0.1976, 0.25, 0.7457], ["As", "4c", 0.2796, 0.25, 0.0019], ["As", "4c", 0.4236, 0.25, 0.0513], ["As", "4c", 0.4511, 0.25, 0.7487]], "relaxed_in": "r²SCAN", "starting_structure": "a measured one from the Crystallography Open Database"}, "values": {"plasma_frequency_eV": 1.9, "rms_fermi_velocity_1e5_m_per_s": 2.08, "resistivity_times_mean_free_path_1e-16_ohm_m2": 31.1, "lowest_plasma_frequency_eV": 1.63, "highest_plasma_frequency_eV": 2.13, "resistivity_times_mean_free_path_along_best_axis_1e-16_ohm_m2": 25.3, "resistivity_times_mean_free_path_along_worst_axis_1e-16_ohm_m2": 40.1}, "ground_state": {"method": "r²SCAN", "program": "dft", "energy_above_hull_meV_per_atom": 4, "magnetic_order": "none"}, "notes_on_the_results": {"notes": ["The plasma frequency is 2.13 eV along b, 1.91 along c and 1.63 along a, with a root mean square of 1.90. On their own k-mesh, these sums have 0.55 states per eV and atom at the Fermi level.", "The resistivity times λ is 25.3 × 10⁻¹⁶ Ω m² along b, 31.3 along c and 40.1 along a, with a harmonic mean of 31.1.", "The remaining notes are on the crystal's structure and ground state.", "Learned potentials relaxed some other structures of this formula and put them higher, and DFT didn't calculate them, so one may still be lower."]}, "run_times": {"this_property": ["r²SCAN single point with band energies, 27 runs (64 atoms, 48 k-points): from 63 s (bands at 27 k-points) to 23 min (bands at 320 k-points) on 16 vCPUs, summing to 3.9 h.", "BoltzTraP2, band interpolation and Boltzmann transport, 6 runs (64 atoms): from 3 s (30 bands, 27 irreducible k-points) to 25 s (30 bands, 1,804 irreducible k-points) on 4 vCPUs (Intel Xeon), summing to 49 s.", "BoltzTraP2, band interpolation and Boltzmann transport (64 atoms, 30 bands, 3,570 irreducible k-points): 59 s on 32 vCPUs (AMD EPYC).", "Together these used 63 vCPU-hours."]}}